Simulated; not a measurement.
{"formula": "Al2WO6", "space_group": "P4_2/mnm", "property": "electric field gradients and quadrupole couplings", "method": {"name": "r²SCAN", "program": "dft", "known_error": "In our tests on 74 crystals, 83 quadrupole couplings of various elements lay typically 10% from the measured ones, and within 25% four times in five, though small ones can be far off."}, "notes": ["The gradients are for atoms at rest. Vzz is the tensor's principal value of largest size. A coupling is the size of eQVzz/h, for the isotope's tabulated quadrupole moment Q (Stone, IAEA, INDC(NDS)-0833, 2021). A site's number counts its element's sites in the structure's order.", "Spin–orbit coupling is left out, which can move the gradients at and beside W. In our tests it moved some heavy elements' by next to nothing, and Bi's in Bi₂Se₃ by over half.", "We haven't compared a gradient at W with measurement, so the known error doesn't cover it.", "The remaining notes are on the crystal's structure and ground state.", "The gap in r²SCAN is typically 20 to 30% too narrow, by our tests."], "values": {"sites": {"Al": {"Vzz_1e21_V_per_m2": 0.29, "asymmetry": 0.64, "Vzz_axis": "at right angles to c (towards a neighbouring O)", "isotope": "27Al", "quadrupole_coupling_size_MHz": 1.04, "highest_NQR_line_MHz": 0.292}, "W": {"Vzz_1e21_V_per_m2": -12.4, "asymmetry": 0.75}, "O1": {"Vzz_1e21_V_per_m2": -4.23, "asymmetry": 0.6, "isotope": "17O", "quadrupole_coupling_size_MHz": 2.62, "highest_NQR_line_MHz": 0.741}, "O2": {"Vzz_1e21_V_per_m2": -3.65, "asymmetry": 0.75, "isotope": "17O", "quadrupole_coupling_size_MHz": 2.26, "highest_NQR_line_MHz": 0.623}}}, "structure": {"cell": {"a": 4.486, "c": 8.604}, "sites": [["Al", "4e", 0, 0, 0.3359], ["W", "2a", 0, 0, 0], ["O", "4f", 0.3048, 0.3048, 0], ["O", "8j", 0.3017, 0.3017, 0.3338]], "relaxed_in": "r²SCAN", "starting_structure": "a calculated one from the Alexandria database"}, "ground_state": {"method": "r²SCAN", "program": "dft", "energy_above_hull_meV_per_atom": 13, "magnetic_order": "none"}, "notes_on_the_results": {"notes": ["By Löwdin's projections, Al's p orbital along the axis of Vzz holds 0.43 electrons, and the two across it 0.41 each on average. These counts move charge from anions to cations, so they compare only between sites with like neighbours, and to about 0.03 electron. So small an imbalance says little about the gradient."]}, "run_times": {"this_property": ["r²SCAN single point with electric field gradients (18 atoms, 216 k-points): 5 s on 4 vCPUs (AMD EPYC).", "r²SCAN single point (18 atoms, 216 k-points): 8 s on 4 vCPUs (AMD EPYC).", "Together these used 52 vCPU-seconds."]}}